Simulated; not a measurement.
{"material": "amorphous SiO₂/largely crystalline HfO₂ with an oxide layer of 75% Po and 25% Dy", "family": "dipole layers between amorphous silica and largely crystalline hafnia", "design": {"dopant": "Dy", "codopant": "Po", "share": 75}, "added_cations_1e14_per_cm2": {"Dy": 1.81, "Po": 5.44}, "method": "Learned potentials made this structure. NEP89 quenched the two films, and PET-MAD relaxed them, and then, with every mass set to 25 u, melted the middle of the stack at 5000 K, held it at 3200 K for 4.5 ps, cooled it to 1400 K in 9 ps and then to 100 K, and relaxed it. r²SCAN in our DFT code at 500 eV (PAW, Γ point, dipole correction) then relaxed it for up to 12 steps, towards 0.12 eV/Å. Atoms tagged 0 stayed where the potentials put them, and those tagged 2 moved as one body. The undoped stacks' and crystalline oxides' values were calculated beforehand in our DFT code, with the same PAW files. A threshold shift is the vacuum step of a blank, which is the same stack with a layer of HfO₂, less this stack's. The learned potential is poor for open 4f shells, so it melted Y in place of Dy, and only the DFT relaxation tells the two apart. There Dy is trivalent, with its 4f electrons held in the core, so their levels are left out of the gap.", "check_against_measurements": "This method missed its check: for six elements, differences between mean shifts were 0.32 V off, where 0.25 was allowed and predicting no change gives 0.44. That supports a large change's direction, and not its size. The other quantities are unchecked. Measured with Dy alone, in other stacks: about −0.25 V from a 1 nm cap, of which an unknown share reached the interface (Van Elshocht et al., Journal of Vacuum Science and Technology B 27, 209, 2009). No measured shift was compared for Po.", "limits": "There is no silicon channel, gate metal or fixed charge, and the layer was put at the interface by hand. The potentials have no explicit long-range electrostatics. PET-MAD's energies favour large dipoles more than r²SCAN's do, so it probably exaggerates differences between layers. The slab's free faces can set its gap. The melt's height is fixed by an assumed volume for each oxide, which the added thickness mostly repeats.", "note": "This is one small glass. Its step scatters from glass to glass by 0.6 to 1.2 V, depending on the layer, so only the mean of many is a prediction. A state's shares are as our DFT code divides it among the atoms, and another division would give other shares.", "caution": "Some of these results are doubtful; see the notes after them.", "zero_of_the_shifts": "The blank only adds HfO₂ to HfO₂, which should shift nothing, yet its vacuum step lies 0.26 ± 0.05 V from that of the stack with no layer, for an unknown cause. So the zero of these shifts is unsure by about that much, and those from the blank were mostly more negative than the measured ones.", "threshold_shift_of_all_cells_V": {"mean": -0.756, "standard_error": 0.068, "cells": 127, "mean_from_the_stack_with_no_layer": -0.495}, "r2SCAN": {"vacuum_step_hafnia_less_silica_eV": -0.722, "slab_gap_eV": 3.487, "highest_filled_state_shares": {"O": 0.93, "Si": 0.0, "Hf": 0.05, "Po": 0.02, "Dy": 0.0}, "lowest_empty_state_shares": {"O": 0.49, "Si": 0.0, "Hf": 0.09, "Po": 0.41, "Dy": 0.02}, "threshold_shift_V": -0.981, "largest_force_left_eV_per_angstrom": 0.488, "dopants": {"Dy": {"effective_coordination_number": 5.39, "oxygen_bond_angstrom": 2.267, "share_of_its_oxygens_on_Si": 0.58, "share_of_its_oxygens_on_Hf": 0.33}, "Po": {"effective_coordination_number": 3.69, "oxygen_bond_angstrom": 2.074, "share_of_its_oxygens_on_Si": 0.33, "share_of_its_oxygens_on_Hf": 0.54}}, "Si_O_Si_bridges": 41, "oxygens_on_one_Si": 14, "O_O_bonds": 0}, "structure_from_the_learned_potentials": {"cell_angstrom": [10.5, 10.5, 29.0], "elements": "O O O O O Si Si Si Si O Si Si O O O O O O O O Si Si O O Si Si O O O O Si O O Si Si O O Si O O Si Si Si Si O Si O O O O O O Si Si O O O Si O O O O O Si O O O O O Si O O Hf O Hf Hf Hf Hf O O O O O O O O O O O Hf O O O O O O O O O O O O O O Hf Hf Hf O O O O O Hf Hf Hf O O O O O Hf Hf Hf Hf Hf Hf O Hf O Hf Hf O O O O O Hf Hf O O Hf O O O Po Po O O O O Po O O O O O O O Dy Po O O Po O Po Dy O", "tags": "01101001111001001110010101100011110000111111101110000111000000000011100122111121112121122122212112121221121221212121121212212222112211112122211211111111111111111111111", "positions_angstrom": [[1.5, 6.109, 8.351], [0.184, 2.5, 11.246], [0.223, 10.306, 11.287], [9.453, 1.032, 5.024], [7.81, 8.33, 13.871], [4.208, 8.184, 6.03], [9.647, 2.476, 5.819], [9.082, 5.355, 10.767], [0.386, 10.16, 15.316], [3.974, 10.057, 10.682], [7.075, 4.366, 9.237], [3.072, 6.487, 8.218], [7.533, 4.379, 7.721], [1.244, 1.438, 18.421], [8.498, 3.562, 5.406], [2.8, 2.696, 7.343], [2.265, 1.32, 9.699], [2.516, 0.621, 12.522], [6.19, 7.894, 11.422], [9.347, 2.106, 7.382], [7.524, 4.675, 6.134], [0.502, 3.73, 12.288], [7.769, 8.031, 7.463], [6.244, 0.794, 10.362], [6.704, 9.218, 7.493], [0.177, 6.993, 8.685], [5.202, 5.458, 11.91], [3.265, 4.152, 5.259], [8.193, 6.123, 5.75], [9.105, 8.671, 5.223], [3.115, 0.933, 11.077], [6.544, 2.743, 12.125], [9.184, 0.808, 9.546], [7.34, 1.664, 13.058], [9.963, 10.041, 5.536], [0.976, 9.902, 5.016], [5.645, 8.907, 6.308], [2.952, 1.328, 8.208], [4.069, 2.825, 15.491], [1.693, 8.131, 11.825], [6.406, 6.312, 11.231], [0.369, 8.696, 11.099], [9.838, 1.134, 11.012], [5.718, 2.289, 10.814], [9.515, 6.22, 9.49], [2.338, 2.895, 5.787], [8.66, 1.199, 12.155], [3.655, 6.732, 9.732], [7.94, 5.944, 11.82], [3.351, 7.867, 7.383], [0.69, 3.065, 5.655], [9.98, 10.101, 7.158], [4.397, 5.188, 5.897], [5.145, 10.346, 9.602], [5.901, 9.12, 8.908], [5.941, 3.277, 9.561], [5.934, 4.643, 5.694], [2.359, 10.478, 5.631], [3.961, 5.355, 7.466], [3.424, 9.337, 5.209], [2.252, 0.192, 7.264], [2.692, 1.472, 5.037], [4.458, 0.77, 8.472], [8.807, 7.499, 6.356], [10.143, 7.243, 7.219], [4.354, 6.725, 5.282], [0.496, 8.343, 9.509], [10.435, 5.136, 11.625], [8.39, 4.02, 10.156], [9.003, 0.622, 7.94], [7.481, 0.161, 7.51], [9.58, 8.003, 11.791], [3.989, 4.959, 23.555], [5.139, 3.208, 23.98], [8.096, 5.748, 16.884], [2.731, 4.865, 19.699], [5.756, 3.908, 18.695], [0.817, 6.752, 17.337], [10.389, 3.218, 23.984], [9.531, 3.852, 19.866], [10.358, 9.757, 16.772], [9.228, 1.413, 18.741], [2.697, 3.216, 23.93], [3.948, 3.11, 19.507], [5.46, 4.959, 22.166], [1.27, 4.929, 18.249], [1.529, 3.238, 20.284], [5.458, 8.461, 22.163], [10.386, 10.217, 23.978], [2.679, 1.539, 19.819], [7.944, 10.215, 23.929], [7.986, 8.465, 21.972], [5.46, 1.462, 22.161], [6.147, 2.043, 18.084], [2.694, 10.213, 23.926], [6.513, 0.284, 13.253], [7.613, 2.432, 14.446], [2.738, 1.468, 21.971], [6.499, 10.193, 20.361], [2.736, 8.466, 21.967], [1.566, 10.217, 20.331], [5.136, 10.212, 23.976], [5.134, 6.71, 23.978], [4.573, 8.109, 18.991], [6.899, 8.506, 19.151], [1.324, 10.218, 22.453], [10.446, 10.146, 18.682], [7.987, 4.964, 21.974], [10.385, 6.714, 23.98], [9.208, 3.803, 16.943], [7.942, 6.718, 23.929], [3.757, 0.144, 18.786], [6.578, 3.212, 22.454], [7.368, 1.292, 19.523], [1.328, 3.218, 22.455], [1.228, 8.436, 18.517], [9.42, 6.586, 18.246], [7.989, 1.467, 21.973], [4.866, 6.115, 15.325], [7.946, 3.215, 23.931], [0.058, 3.131, 18.382], [3.987, 8.461, 23.552], [9.237, 8.464, 23.557], [4.584, 7.12, 17.065], [6.574, 6.711, 22.455], [9.24, 4.964, 23.558], [2.693, 6.716, 23.922], [3.992, 1.461, 23.555], [2.056, 6.708, 20.29], [9.484, 2.77, 15.229], [6.575, 10.213, 22.454], [0.208, 8.466, 22.167], [2.625, 6.954, 16.688], [6.66, 3.039, 20.334], [8.782, 9.234, 19.219], [4.464, 8.985, 16.249], [9.241, 1.467, 23.558], [2.798, 8.538, 19.79], [0.21, 1.47, 22.167], [2.738, 4.961, 21.969], [1.323, 6.715, 22.451], [7.744, 5.494, 14.822], [3.847, 7.508, 13.05], [0.208, 4.966, 22.165], [3.176, 6.227, 11.727], [2.341, 2.337, 14.638], [10.082, 3.676, 13.618], [6.898, 6.855, 20.353], [6.742, 7.243, 17.423], [0.953, 2.932, 16.047], [5.852, 4.511, 14.756], [6.385, 4.367, 16.715], [0.5, 8.855, 14.344], [9.976, 6.465, 15.863], [6.558, 5.845, 9.673], [4.158, 2.192, 11.185], [6.628, 10.12, 17.824], [1.991, 0.21, 15.285], [2.6, 9.178, 13.603], [4.923, 0.316, 17.052], [2.039, 3.924, 12.685], [9.972, 0.897, 14.808], [7.579, 9.254, 12.161], [7.506, 4.989, 18.772], [8.871, 5.765, 20.11], [9.363, 6.894, 13.827], [4.308, 5.427, 18.51]]}, "structure_after_r2SCAN": {"cell_angstrom": [10.5, 10.5, 29.0], "elements": "O O O O O Si Si Si Si O Si Si O O O O O O O O Si Si O O Si Si O O O O Si O O Si Si O O Si O O Si Si Si Si O Si O O O O O O Si Si O O O Si O O O O O Si O O O O O Si O O Hf O Hf Hf Hf Hf O O O O O O O O O O O Hf O O O O O O O O O O O O O O Hf Hf Hf O O O O O Hf Hf Hf O O O O O Hf Hf Hf Hf Hf Hf O Hf O Hf Hf O O O O O Hf Hf O O Hf O O O Po Po O O O O Po O O O O O O O Dy Po O O Po O Po Dy O", "tags": "01101001111001001110010101100011110000111111101110000111000000000011100122111121112121122122212112121221121221212121121212212222112211112122211211111111111111111111111", "positions_angstrom": [[1.5, 6.109, 8.351], [0.202, 2.313, 11.34], [0.171, 10.128, 11.365], [9.453, 1.032, 5.024], [7.801, 7.89, 13.966], [4.208, 8.184, 6.03], [9.647, 2.476, 5.819], [9.157, 5.206, 10.633], [0.495, 10.268, 15.263], [3.948, 9.946, 10.609], [7.08, 4.249, 9.227], [3.072, 6.487, 8.218], [7.533, 4.379, 7.721], [1.111, 1.275, 18.302], [8.498, 3.562, 5.406], [2.8, 2.696, 7.343], [2.262, 1.269, 9.705], [2.547, 0.436, 12.52], [6.434, 7.79, 11.343], [9.347, 2.106, 7.382], [7.524, 4.675, 6.134], [0.479, 3.658, 12.223], [7.769, 8.031, 7.463], [6.24, 0.688, 10.366], [6.704, 9.218, 7.493], [0.165, 6.959, 8.688], [5.286, 5.406, 11.931], [3.265, 4.152, 5.259], [8.193, 6.123, 5.75], [9.105, 8.671, 5.223], [3.104, 0.796, 11.069], [6.506, 2.552, 12.184], [9.239, 0.732, 9.541], [7.347, 1.452, 13.069], [9.963, 10.041, 5.536], [0.976, 9.902, 5.016], [5.645, 8.907, 6.308], [2.952, 1.328, 8.208], [4.121, 2.849, 15.407], [1.805, 8.026, 11.945], [6.512, 6.188, 11.229], [0.439, 8.524, 11.244], [9.839, 0.972, 11.042], [5.71, 2.163, 10.836], [9.443, 6.171, 9.393], [2.338, 2.895, 5.787], [8.621, 1.048, 12.115], [3.658, 6.722, 9.736], [8.044, 5.718, 11.768], [3.351, 7.867, 7.383], [0.69, 3.065, 5.655], [9.98, 10.101, 7.158], [4.397, 5.188, 5.897], [5.134, 10.287, 9.574], [5.881, 9.066, 8.879], [5.949, 3.171, 9.596], [5.934, 4.643, 5.694], [2.359, 10.478, 5.631], [3.961, 5.355, 7.466], [3.424, 9.337, 5.209], [2.252, 0.192, 7.264], [2.692, 1.472, 5.037], [4.458, 0.77, 8.472], [8.807, 7.499, 6.356], [10.143, 7.243, 7.219], [4.354, 6.725, 5.282], [0.518, 8.214, 9.633], [10.618, 4.97, 11.29], [8.437, 3.868, 10.066], [9.003, 0.622, 7.94], [7.481, 0.161, 7.51], [9.689, 7.762, 11.931], [3.782, 4.745, 23.481], [4.932, 2.994, 23.905], [7.963, 5.475, 16.853], [2.607, 4.623, 19.625], [5.584, 3.591, 18.549], [0.719, 6.433, 17.304], [10.182, 3.004, 23.909], [9.275, 3.573, 19.95], [10.228, 9.971, 16.639], [9.125, 1.129, 18.914], [2.49, 3.002, 23.856], [3.764, 2.818, 19.366], [5.253, 4.746, 22.092], [1.142, 4.605, 18.227], [1.355, 3.003, 20.238], [5.252, 8.247, 22.089], [10.179, 10.003, 23.904], [2.488, 1.296, 19.743], [7.737, 10.002, 23.855], [7.779, 8.251, 21.898], [5.253, 1.249, 22.086], [6.059, 1.642, 18.15], [2.488, 9.999, 23.852], [6.564, 0.05, 13.304], [7.692, 2.219, 14.429], [2.532, 1.254, 21.897], [6.414, 10.004, 20.223], [2.53, 8.253, 21.892], [1.322, 9.987, 20.231], [4.929, 9.998, 23.902], [4.927, 6.496, 23.904], [4.323, 7.842, 18.811], [6.757, 8.289, 19.016], [1.118, 10.004, 22.379], [10.289, 9.912, 18.576], [7.781, 4.75, 21.9], [10.178, 6.5, 23.905], [9.2, 3.494, 16.931], [7.736, 6.504, 23.855], [3.522, -0.179, 18.757], [6.371, 2.998, 22.38], [7.296, 1.215, 19.714], [1.121, 3.004, 22.381], [1.097, 8.24, 18.294], [9.35, 6.17, 18.205], [7.782, 1.253, 21.898], [4.831, 5.845, 15.223], [7.739, 3.001, 23.856], [-0.13, 2.9, 18.515], [3.78, 8.247, 23.478], [9.03, 8.251, 23.483], [4.422, 6.881, 16.917], [6.367, 6.498, 22.38], [9.034, 4.75, 23.484], [2.486, 6.503, 23.848], [3.785, 1.248, 23.48], [1.86, 6.479, 20.136], [9.554, 2.825, 15.081], [6.369, 9.999, 22.379], [0.002, 8.253, 22.093], [2.51, 6.517, 16.59], [6.427, 2.933, 20.313], [8.67, 8.837, 18.98], [4.06, 8.755, 15.966], [9.034, 1.253, 23.484], [2.599, 8.32, 19.669], [0.004, 1.256, 22.093], [2.531, 4.748, 21.895], [1.116, 6.502, 22.376], [7.764, 5.105, 14.813], [4.139, 7.635, 12.916], [0.002, 4.752, 22.091], [3.312, 6.326, 11.748], [2.426, 2.301, 14.436], [9.886, 3.935, 13.425], [6.692, 6.636, 20.255], [6.606, 6.908, 17.332], [1.059, 3.13, 15.62], [5.763, 4.202, 14.692], [6.321, 4.011, 16.618], [0.7, 8.931, 14.383], [9.956, 6.21, 15.797], [6.589, 5.724, 9.674], [4.152, 2.06, 11.218], [6.276, 9.548, 17.493], [2.094, 0.309, 15.398], [2.796, 9.1, 13.84], [4.662, -0.002, 16.996], [1.976, 3.778, 12.766], [10.207, 1.016, 14.56], [7.735, 8.994, 12.377], [7.327, 4.696, 18.696], [8.616, 5.522, 20.064], [9.285, 6.313, 13.772], [4.188, 5.143, 18.416]]}, "notes_on_the_results": {"known_limit": "Where our DFT code holds a lanthanide's 4f shell in the core, it uses pslibrary's PAW files with an added f projector. That projector was set by agreement with VASP, so a repeat in VASP isn't wholly independent. "}, "run_times": ["melt and quench of 2 cells with the learned potential PET-MAD, 64 runs (167 atoms): 2,096 to 4,806 s each on 4 vCPUs (AMD EPYC, Intel Xeon).", "r²SCAN relaxation in our DFT code, 128 runs (167 atoms): 538 to 2,374 s each on 16 vCPUs (AMD EPYC, Intel Xeon).", "HSE06 single point in our DFT code, 4 runs (167 atoms): 766 to 1,958 s each on 16 vCPUs (AMD EPYC, Intel Xeon)."]}